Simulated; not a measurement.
{"series": "Exchange of hydroxide, oxide or water for C₂H₂O₄, to give Ta(V) with 2 × oxalate, at a net charge of q", "what_changes": "the net charge q, by protons", "about": "These values are gathered from the members' own records, and the series may have further members that aren't given here. A pair of members is compared in the methods that have both. The methods disagree on it if two put it in opposite orders, each by more than any stated margin, and it's otherwise too close to tell if one is within that margin. Signs are counted likewise. A percentage is null where the mean size is within the margin. Agreement between methods doesn't show that they're right.", "quantities": [{"quantity": "log₁₀ K of exchange, with 12 outer waters", "methods_and_checks": ["Single points in def2-TZVPD and SMD water, with any CCSD(T) in a local approximation (DLPNO) and near its basis limit, on B3LYP-D4's structures and vibrations of the lowest forms that a learned potential proposed, at 25 °C. Any CCSD(T) has ωB97M-V's outer waters. All methods share their arrangements, which scatter by about 6 kJ/mol a solute, so small differences between members may be chance. We found too few measured constants of this sort to check it. As a rough guide, this is the check of our binding constants. Against 553 binding constants that were measured, or follow from measured constants, ωB97M-V's values with 12 outer waters were 2.5 powers of ten off on average (50% of their mean size), with a mean error of +1.8.", "The local approximation can err more for a metal's oxo ions than for other species. On seven such reactions it was within 0.04 eV of canonical CCSD(T) for four, and off by 1.0, 2.2 and 2.3 powers of ten for the rest, the last being for HMnO₄'s pKa with no outer waters, which it puts at −2.0 against the canonical −4.3 (about 50% off)."], "members": [{"member": "q = 0", "note": "[Ta(C₂O₄)(OH)₃(H₂O)] + C₂H₂O₄ ⇌ [TaO(C₂HO₄)(C₂O₄)(H₂O)₂] + H₂O.", "ωB97M-V": 4.3, "PBE0-D3(BJ)": 2.7, "r²SCAN-D4": 2.9}, {"member": "q = −1", "note": "[Ta(C₂O₄)(OH)₄]⁻ + C₂H₂O₄ ⇌ [Ta(C₂O₄)₂(OH)₂(H₂O)]⁻ + H₂O.", "ωB97M-V": 4.8, "PBE0-D3(BJ)": 4.0, "r²SCAN-D4": 3.7, "CCSD(T)": 5.7}]}, {"quantity": "log₁₀ K of exchange, with no outer waters", "methods_and_checks": ["Single points in def2-TZVPD and SMD water, with any CCSD(T) in a local approximation (DLPNO) and near its basis limit, on B3LYP-D4's structures and vibrations of the lowest forms that a learned potential proposed, at 25 °C. Each species' form was chosen by ωB97M-V, allowing for outer waters, and so needn't be its lowest without them, or in another method. We found too few measured constants of this sort to check it. As a rough guide, this is the check of our binding constants. Against 553 binding constants that were measured, or follow from measured constants, ωB97M-V's values with no outer waters were 9.3 powers of ten off on average (185% of their mean size), with a mean error of +9.3.", "The local approximation can err more for a metal's oxo ions than for other species. On seven such reactions it was within 0.04 eV of canonical CCSD(T) for four, and off by 1.0, 2.2 and 2.3 powers of ten for the rest, the last being for HMnO₄'s pKa with no outer waters, which it puts at −2.0 against the canonical −4.3 (about 50% off)."], "members": [{"member": "q = 0", "note": "[Ta(C₂O₄)(OH)₃(H₂O)] + C₂H₂O₄ ⇌ [TaO(C₂HO₄)(C₂O₄)(H₂O)₂] + H₂O.", "ωB97M-V": -3.0, "PBE0-D3(BJ)": -3.8, "r²SCAN-D4": -3.6, "LC-ωPBE-D3(BJ)": -3.6}, {"member": "q = −1", "note": "[Ta(C₂O₄)(OH)₄]⁻ + C₂H₂O₄ ⇌ [Ta(C₂O₄)₂(OH)₂(H₂O)]⁻ + H₂O.", "ωB97M-V": 6.1, "PBE0-D3(BJ)": 5.5, "r²SCAN-D4": 6.0, "LC-ωPBE-D3(BJ)": 5.7, "CCSD(T)": 7.1}]}, {"quantity": "the product's shortest bond from the centre to that ligand, in Å", "methods_and_checks": ["B3LYP-D4 in C-PCM water, with no outer waters. Each species' form was chosen by ωB97M-V, allowing for outer waters, and so needn't be its lowest without them, or in another method."], "members": [{"member": "q = 0", "note": "In [TaO(C₂HO₄)(C₂O₄)(H₂O)₂].", "B3LYP-D4": 2.077}, {"member": "q = −1", "note": "In [Ta(C₂O₄)₂(OH)₂(H₂O)]⁻.", "B3LYP-D4": 2.062}]}]}